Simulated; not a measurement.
{"formula": "MnAuAsO", "space_group": "P4/nmm", "property": "relaxed structure and formation energy", "method": {"name": "r²SCAN", "program": "dft", "known_error": "On magnetic metals in our tests, it missed measured formation enthalpies by 0.08 eV per atom and volumes by 2% on average. Its competing phases and elements may have used any of our builds. Put on one zero, their energies agreed within 0.13 meV per atom in nine of ten, but about one magnetic run in fifty ended in another state."}, "notes": ["The values with spin–orbit coupling rest on a further run, with no atom moved and the spins started along c. All the others leave it out.", "The hull is built from a list of measured and predicted phases of these elements, in the same method. Most of those were relaxed by a learned potential and then loosely by DFT, which in a few left the potential's cell as it was.", "In our tests the cohesive energies of 22 transition metals missed by 0.4 eV per atom on average, and a compound carries its elements' errors in proportion.", "The states at the Fermi level are averaged over about 0.1 eV.", "Our list of phases has no other structure of this formula, so none was compared.", "r²SCAN can give a metal moments that are too large, or that the real one lacks, and can choose the wrong order."], "caution": "Some of these results are doubtful; see the notes after them.", "values": {"formation_energy_eV_per_atom": -0.704, "energy_above_hull_meV_per_atom": 283, "cohesive_energy_eV_per_atom": 3.79, "band_gap_eV": 0.0, "states_at_fermi_level_per_eV_per_atom": 0.4, "unenhanced_sommerfeld_coefficient_mJ_per_K2_per_mol_of_atoms": 0.95, "density_g_per_cm3": 7.65, "volume_Å3_per_atom": 18.6, "magnetic_order": "antiferromagnetic", "kind_of_order_is_decided_in_this_method": true, "net_moment_μB_per_formula_unit": 0.0, "formation_energy_with_spin_orbit_eV_per_atom": -0.713, "band_gap_with_spin_orbit_eV": 0.0, "states_at_fermi_level_with_spin_orbit_per_eV_per_atom": 0.41, "dimensions_of_bonding": 3, "is_polar": false, "nearest_neighbours_Å": {"Mn–O": 2.05, "Au–As": 2.58}, "neighbours": {"Mn": "4 O at 2.05 Å and 1 As at 2.61 Å [MnO₄As square pyramid]", "Au": "4 As at 2.58 Å and 4 Au at 2.88 Å [AuAs₄ tetrahedron, angles 104 to 112°]", "As": "4 Au at 2.58 Å and 1 Mn at 2.61 Å", "O": "4 Mn at 2.05 Å"}, "shortest_distances_of_other_pairs_Å": {"Mn–Mn": 2.93}, "lowest_mixture_of_other_formulas": [{"formula": "Mn3O4", "space_group": "I4_1/amd", "share_of_atoms": 0.438, "formation_energy_eV_per_atom": -2.083}, {"formula": "Au2As3", "space_group": "C2/m", "share_of_atoms": 0.357, "formation_energy_eV_per_atom": -0.048, "structure_is_by_analogy": true}, {"formula": "MnAu4", "space_group": "I4/m", "share_of_atoms": 0.134, "formation_energy_eV_per_atom": -0.199, "structure_is_from": "the Materials Project"}, {"formula": "MnAs", "space_group": "P6_3/mmc", "share_of_atoms": 0.071, "formation_energy_eV_per_atom": -0.446, "structure_is_from": "the Materials Project"}], "energy_above_that_mixture_meV_per_atom": 283}, "structure": {"origin_choice": 2, "cell": {"a": 4.07, "c": 8.984}, "sites": [["Mn", "2c", 0.25, 0.25, 0.4682], ["Au", "2a", 0.75, 0.25, 0], ["As", "2c", 0.25, 0.25, 0.1774], ["O", "2b", 0.75, 0.25, 0.5]], "relaxed_in": "r²SCAN", "before_relaxation": {"source": "a calculated one from the Open Quantum Materials Database", "space_group": "P4/nmm", "origin_choice": 2, "cell": {"a": 4.16, "c": 8.947}, "sites": [["Mn", "2c", 0.25, 0.25, 0.4731], ["Au", "2a", 0.75, 0.25, 0], ["As", "2c", 0.25, 0.25, 0.1741], ["O", "2b", 0.75, 0.25, 0.5]]}}, "notes_on_the_results": {"notes": ["DFT reaches this structure both by itself and after a learned potential has taken the relaxation's first steps. No distortion of lower symmetry was looked for, except any that an order of spins or orbitals brings, so the crystal may be unstable against one.", "In a separate calculation of its elastic constants at 0 K, a strain lowered the structure's energy, so it came out mechanically unstable. These values are for it undistorted.", "Through its 1 As and 4 O, Mn shares edges with 4 Mn, and corners with 4 Mn (Mn–O–Mn 164°) and 4 Au. Through its 4 As, Au shares edges with 4 Au, and corners with 4 Mn and 4 Au (Au–As–Au 104°).", "The formation energy is relative to antiferromagnetic δ-Mn (lower in r²SCAN than its usual form), fcc Au, black As (not its usual form) and O₂ molecules."]}, "run_times": {"relaxation_and_ground_state": ["The learned potential PET-OMat, first guess at the structure, which DFT may not use (8 atoms): 10 s on 4 vCPUs (Intel Xeon).", "r²SCAN single point, 8 runs (8 atoms, spin-polarised): from 10 s (64 k-points) to 30 s (576 k-points) on 4 vCPUs (AMD EPYC), summing to 2.4 min.", "r²SCAN single point, 6 runs (spin-polarised): from 12 s (16 atoms, 196 k-points, light settings) to 41 s (32 atoms, 96 k-points, light settings) on 16 vCPUs (AMD EPYC), summing to 1.8 min.", "r²SCAN relaxation, 3 runs (spin-polarised): from 14 s (8 atoms, 256 k-points, 5 steps) to 17 s (16 atoms, 128 k-points, 5 steps) on 16 vCPUs (AMD EPYC), summing to 47 s.", "r²SCAN relaxation (8 atoms, 100 k-points, spin-polarised, 5 steps): 19 s on 4 vCPUs (AMD EPYC).", "r²SCAN single point with band energies (16 atoms, 288 k-points, bands at 103 k-points, spin-polarised): 32 s on 16 vCPUs (AMD EPYC).", "r²SCAN single point with density of states (16 atoms, 98 k-points, 784-point k-mesh for the density of states, spin-polarised): 20 s on 16 vCPUs (AMD EPYC).", "r²SCAN+SOC single point with density of states (16 atoms, 98 k-points, 784-point k-mesh for the density of states): 81 s on 16 vCPUs (AMD EPYC).", "Together these used 89 vCPU-minutes."]}}